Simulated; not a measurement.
{"formula": "Mo2Al13", "space_group": "P-1", "property": "Bader charges", "method": {"name": "r²SCAN, with Bader's analysis of the density", "program": "our DFT code", "known_error": "In our tests on over 100 crystals, our DFT code's and VASP's mean charges of an element differed by 0.01 e in the median, and by about 0.3 e at most, in perchlorates, where our DFT code's match a calculation with all the electrons."}, "notes": ["Sites are numbered by element in the order of the structure's list, and are given only where an element's atoms differ by 0.05 e or more.", "A Bader charge is not an oxidation state: in a salt it's usually smaller, and in an alloy it also counts how the atoms share the space.", "Our own script averages the atoms' charges, and gives any maximum of the density on a bond between two like atoms of a non-metal or metalloid to those atoms.", "Electrons between the atoms, as in an electride, count as an atom's unless the density has a maximum there."], "structure": {"cell": {"a": 5.372, "b": 7.089, "c": 7.207, "alpha": 118.79, "beta": 92.42, "gamma": 94.32}, "sites": [["Mo", "2i", 0.2441, 0.8281, 0.652], ["Al", "1a", 0, 0, 0], ["Al", "2i", 0.073, 0.8771, 0.3095], ["Al", "2i", 0.0816, 0.4879, 0.6798], ["Al", "2i", 0.2502, 0.4667, 0.0263], ["Al", "2i", 0.3327, 0.3449, 0.3405], ["Al", "2i", 0.435, 0.8348, 0.0204], ["Al", "2i", 0.433, 0.1936, 0.6331]], "relaxed_in": "r²SCAN", "starting_structure": "a calculated one from the Alexandria database"}, "values": {"mean_charges_e": {"Mo": -2.21, "Al": 0.34}, "charges_of_unlike_sites_e": {"Al1": 0.57, "Al2": 0.49, "Al3": 0.38, "Al4": -0.17, "Al5": 0.39, "Al6": 0.23, "Al7": 0.6}, "mean_basin_volumes_Å3": {"Mo": 26.9, "Al": 14.2}}, "ground_state": {"method": "r²SCAN", "program": "our DFT code", "energy_above_hull_meV_per_atom": 118, "magnetic_order": "none"}, "run_times": {"this_property": ["Our DFT code, r²SCAN single point with Bader charges (15 atoms, 378 k-points): 56 s on 16 vCPUs (Intel Xeon)."]}}